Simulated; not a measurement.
{"material": "amorphous B₀.₇Sr₀.₃O₁.₃₅ on 4H-SiC", "family": "amorphous insulators on GaN and silicon carbide", "design": {"channel": "4H-SiC", "host": "B", "guest": "Sr", "share": 0.3, "nitrogen": 0}, "what": "one cell of amorphous B₀.₇Sr₀.₃O₁.₃₅", "formula": "Sr16B36O70", "method": "Quenched from the melt with the learned potential PET-MAD, which also gave the vibrations, and relaxed with its cell in r²SCAN (our DFT code). The gap with vibrations is from one snapshot, so its difference from the gap at rest is noisy. A gap is at Γ. It passes over one filled level for every 20 anions, and up to as many empty ones that are spread over fewer than ten atoms. The optical permittivity is from r²SCAN in VASP.", "check_against_measurements": {"summary": "Barriers for holes were compared with 18 photoemission values from three groups, mostly of simple oxides on GaN. A change of insulator within one group's values was 0.63 eV off, against 1.03 eV for predicting no change, but among the metal oxides alone it was hardly better than predicting no change. Barriers for electrons failed the same check (1.6 eV off, no better than no change), and oxynitrides, the interface's own dipole and the other properties are unchecked.", "properties": {"barrier for holes": {"bar": "missed, with an error in a change of 0.63 eV, where 0.5 was allowed and predicting no change gives 1.03", "least_change_taken_as_resolved": "0.65 eV"}}, "failed": {"barrier for electrons": "an error in a change of 1.63 eV, against a bar of 0.50 and 1.60 for predicting no change"}}, "known_limit": "Against 12 measured cases on GaN and SiC, ten of this method's conduction edges were within about 0.8 eV, as often high as low. MgO's was about 3 eV too low, and that of an oxide of Al and Ti 1.5 eV too high. So a change in the barrier for electrons between insulators was no better than predicting none.", "caveats": ["By our own rule, a cell is partly crystallised if its cations' strongest Bragg peak is over half a perfect crystal's. Glassy ones have 0.15 to 0.4 of it, and some lie between.", "The hybrid's gaps of these glasses can miss those of real films by about 2 eV either way. Silica's is 9.9 eV against a measured 8.9 (Afanas'ev and Stesmans, 2000), and MgO's barriers on GaN are 2.3 eV for holes and 0.1 for electrons, against a measured 1.2 and 2.8 (Supardan and colleagues, 2019)."], "quench_ps": 14.1, "partly_crystallised": false, "density_g_cm3": 2.64, "optical_permittivity_zz": 2.281, "gap_ev": {"r2scan": 4.735, "hse06": 5.814, "dielectric_dependent_pbe0": 8.383, "dielectric_dependent_pbe0_with_vibrations": 8.156}, "cations": {"B": {"anions_around": 2.861, "median_bond_angstrom": 1.373}, "Sr": {"anions_around": 7.188, "median_bond_angstrom": 2.581}}, "largest_force_left_ev_angstrom": 0.127, "structure_from_learned_potential": {"lattice_angstrom": [[12.772, 0.0, 0.0], [0.0, 12.772, 0.0], [0.0, 0.0, 12.772]], "sites_fractional": [["O", 0.119, 0.2099, 0.0584], ["Sr", 0.0913, 0.0699, 0.9221], ["O", 0.6775, 0.9331, 0.6831], ["B", 0.2997, 0.8927, 0.6061], ["Sr", 0.551, 0.8927, 0.5512], ["B", 0.3284, 0.0727, 0.931], ["B", 0.8804, 0.8379, 0.8577], ["O", 0.2623, 0.8794, 0.0319], ["O", 0.503, 0.3307, 0.5845], ["O", 0.8627, 0.2267, 0.4407], ["B", 0.5901, 0.7426, 0.8751], ["B", 0.2897, 0.5967, 0.9531], ["Sr", 0.262, 0.3228, 0.9622], ["B", 0.5487, 0.4908, 0.3586], ["O", 0.8489, 0.9651, 0.1132], ["O", 0.0861, 0.7595, 0.2808], ["B", 0.0887, 0.2856, 0.7792], ["O", 0.5073, 0.1264, 0.3448], ["B", 0.2511, 0.4559, 0.196], ["O", 0.3025, 0.3807, 0.1566], ["O", 0.0856, 0.1972, 0.2521], ["B", 0.5824, 0.2596, 0.5786], ["B", 0.0243, 0.8137, 0.4691], ["Sr", 0.4559, 0.2959, 0.261], ["B", 0.809, 0.0626, 0.897], ["B", 0.0003, 0.4571, 0.9553], ["B", 0.109, 0.5552, 0.9726], ["Sr", 0.7854, 0.5296, 0.9018], ["O", 0.6436, 0.4435, 0.0085], ["O", 0.0321, 0.2054, 0.7713], ["O", 0.6463, 0.4939, 0.3846], ["O", 0.0997, 0.4522, 0.0086], ["B", 0.5078, 0.6404, 0.6585], ["O", 0.1849, 0.6255, 0.9912], ["O", 0.4568, 0.4819, 0.3296], ["O", 0.8021, 0.4015, 0.4017], ["O", 0.0311, 0.7383, 0.5294], ["B", 0.9827, 0.4326, 0.5492], ["O", 0.2971, 0.505, 0.9014], ["O", 0.9169, 0.403, 0.9485], ["O", 0.4623, 0.572, 0.7145], ["O", 0.263, 0.9765, 0.5393], ["B", 0.5023, 0.2862, 0.7998], ["B", 0.1018, 0.2049, 0.1558], ["B", 0.7011, 0.3929, 0.369], ["B", 0.3403, 0.9896, 0.2749], ["O", 0.9754, 0.8126, 0.8075], ["Sr", 0.3468, 0.1138, 0.7089], ["O", 0.7897, 0.8449, 0.8004], ["O", 0.0507, 0.5078, 0.5674], ["O", 0.3106, 0.0606, 0.041], ["O", 0.6348, 0.6549, 0.8879], ["O", 0.9074, 0.0392, 0.9406], ["O", 0.8773, 0.8526, 0.9628], ["B", 0.3602, 0.7654, 0.3887], ["O", 0.4454, 0.972, 0.2647], ["B", 0.5999, 0.3662, 0.0519], ["B", 0.9011, 0.9741, 0.2043], ["Sr", 0.322, 0.8278, 0.8537], ["O", 0.2612, 0.6178, 0.5656], ["O", 0.675, 0.2823, 0.6325], ["O", 0.9065, 0.394, 0.6241], ["O", 0.7441, 0.997, 0.958], ["O", 0.5951, 0.3544, 0.7897], ["O", 0.2744, 0.9623, 0.1959], ["B", 0.329, 0.0222, 0.4685], ["O", 0.3981, 0.0143, 0.8787], ["O", 0.015, 0.8869, 0.3998], ["O", 0.3046, 0.7087, 0.3302], ["O", 0.1381, 0.907, 0.8299], ["O", 0.8549, 0.8986, 0.6331], ["O", 0.7801, 0.1183, 0.8149], ["B", 0.2865, 0.9648, 0.0853], ["O", 0.296, 0.0285, 0.3657], ["O", 0.9749, 0.3764, 0.4564], ["O", 0.4214, 0.3363, 0.8455], ["B", 0.0343, 0.8478, 0.2878], ["B", 0.8445, 0.9537, 0.0042], ["O", 0.2021, 0.5315, 0.2352], ["O", 0.5469, 0.2955, 0.0939], ["B", 0.7715, 0.8933, 0.7029], ["O", 0.2246, 0.6797, 0.7372], ["O", 0.0245, 0.9552, 0.6942], ["O", 0.5545, 0.7082, 0.6063], ["O", 0.5109, 0.1868, 0.7663], ["Sr", 0.8624, 0.1953, 0.6636], ["B", 0.4795, 0.1539, 0.4529], ["B", 0.2484, 0.6974, 0.6345], ["O", 0.2651, 0.145, 0.8818], ["Sr", 0.1517, 0.6067, 0.4153], ["B", 0.4035, 0.298, 0.5464], ["B", 0.8504, 0.4518, 0.6968], ["B", 0.9377, 0.9687, 0.6297], ["O", 0.3785, 0.9124, 0.6722], ["O", 0.5367, 0.8239, 0.8635], ["O", 0.6017, 0.9699, 0.3741], ["Sr", 0.4894, 0.5144, 0.8944], ["B", 0.8782, 0.3296, 0.4318], ["O", 0.0173, 0.5665, 0.915], ["O", 0.4118, 0.2454, 0.4494], ["B", 0.0503, 0.8911, 0.7781], ["O", 0.3185, 0.3071, 0.6028], ["O", 0.6486, 0.314, 0.3281], ["O", 0.9963, 0.9138, 0.2144], ["Sr", 0.2334, 0.7358, 0.152], ["O", 0.4145, 0.8274, 0.4408], ["B", 0.6754, 0.3443, 0.7224], ["Sr", 0.2875, 0.4753, 0.6999], ["O", 0.7668, 0.3965, 0.7465], ["O", 0.8701, 0.0359, 0.2834], ["Sr", 0.5936, 0.0158, 0.8384], ["Sr", 0.006, 0.0978, 0.396], ["O", 0.5765, 0.1725, 0.5163], ["O", 0.87, 0.547, 0.7305], ["B", 0.5211, 0.0155, 0.3298], ["Sr", 0.7181, 0.1279, 0.3578], ["Sr", 0.0301, 0.646, 0.7092], ["O", 0.3666, 0.6626, 0.9767], ["O", 0.9361, 0.0519, 0.5664], ["O", 0.1489, 0.3624, 0.7919], ["O", 0.4218, 0.0654, 0.5045], ["O", 0.2456, 0.8015, 0.5942]]}, "structure_after_r2scan": {"lattice_angstrom": [[12.329, 0.127, 0.185], [0.127, 12.122, 0.209], [0.185, 0.209, 12.258]], "sites_fractional": [["O", 0.1043, 0.1837, 0.1088], ["Sr", 0.0891, 0.0129, 0.9923], ["O", 0.6723, 0.9166, 0.7078], ["B", 0.2783, 0.9093, 0.6068], ["Sr", 0.5425, 0.8652, 0.5656], ["B", 0.3331, 0.0586, 0.9649], ["B", 0.8987, 0.8625, 0.8763], ["O", 0.2426, 0.8814, 0.0447], ["O", 0.4764, 0.3502, 0.5765], ["O", 0.8715, 0.2577, 0.4487], ["B", 0.5651, 0.7263, 0.9228], ["B", 0.246, 0.5897, 0.966], ["Sr", 0.2029, 0.3073, 0.9558], ["B", 0.6029, 0.485, 0.188], ["O", 0.8794, 0.0368, 0.1149], ["O", 0.0837, 0.7582, 0.2789], ["B", 0.1056, 0.2634, 0.6792], ["O", 0.5308, 0.1183, 0.3438], ["B", 0.2714, 0.4238, 0.1748], ["O", 0.3196, 0.3501, 0.1195], ["O", 0.1244, 0.2208, 0.3079], ["B", 0.5685, 0.2847, 0.5766], ["B", 0.0634, 0.7686, 0.397], ["Sr", 0.4857, 0.2587, 0.209], ["B", 0.8055, 0.1092, 0.8957], ["B", 0.9586, 0.4447, 0.0439], ["B", 0.0646, 0.5542, 0.0345], ["Sr", 0.7755, 0.5293, 0.9417], ["O", 0.6433, 0.3894, 0.0026], ["O", 0.0422, 0.2238, 0.6137], ["O", 0.703, 0.4917, 0.2136], ["O", 0.074, 0.4395, 0.056], ["B", 0.5121, 0.6276, 0.6938], ["O", 0.1443, 0.6268, 0.0174], ["O", 0.5051, 0.4769, 0.1685], ["O", 0.8381, 0.4116, 0.3232], ["O", 0.0565, 0.6943, 0.474], ["B", 0.9783, 0.4458, 0.5656], ["O", 0.2483, 0.4994, 0.9066], ["O", 0.8823, 0.3793, 0.0273], ["O", 0.4432, 0.5841, 0.76], ["O", 0.2508, 0.0099, 0.5461], ["B", 0.4749, 0.285, 0.7936], ["B", 0.1124, 0.2029, 0.2088], ["B", 0.7433, 0.3898, 0.274], ["B", 0.3696, 0.9554, 0.2944], ["O", 0.9945, 0.8498, 0.814], ["Sr", 0.3152, 0.1083, 0.7364], ["O", 0.7998, 0.841, 0.8342], ["O", 0.065, 0.4896, 0.6077], ["O", 0.3468, 0.0402, 0.0803], ["O", 0.6034, 0.6339, 0.9563], ["O", 0.9143, 0.0901, 0.9198], ["O", 0.9056, 0.8969, 0.9807], ["B", 0.333, 0.7204, 0.4526], ["O", 0.4786, 0.9449, 0.2839], ["B", 0.616, 0.2899, 0.0046], ["B", 0.9378, 0.0174, 0.2052], ["Sr", 0.316, 0.8207, 0.8589], ["O", 0.2964, 0.6599, 0.5566], ["O", 0.6584, 0.3183, 0.6324], ["O", 0.8812, 0.4207, 0.6275], ["O", 0.7524, 0.0343, 0.9705], ["O", 0.5629, 0.364, 0.7976], ["O", 0.3075, 0.9038, 0.2198], ["B", 0.3319, 0.0429, 0.4714], ["O", 0.398, 0.0058, 0.8932], ["O", 0.0407, 0.8857, 0.3907], ["O", 0.3002, 0.67, 0.3639], ["O", 0.1471, 0.9676, 0.7931], ["O", 0.8529, 0.8598, 0.6462], ["O", 0.7563, 0.1678, 0.8187], ["B", 0.2996, 0.9422, 0.1116], ["O", 0.314, 0.025, 0.3637], ["O", 0.9722, 0.4244, 0.4551], ["O", 0.3805, 0.3258, 0.8363], ["B", 0.0501, 0.8689, 0.2781], ["B", 0.8601, 0.0053, 0.0075], ["O", 0.2259, 0.5, 0.226], ["O", 0.5674, 0.2004, 0.0221], ["B", 0.7681, 0.8725, 0.7267], ["O", 0.1988, 0.6735, 0.7262], ["O", 0.0103, 0.9714, 0.656], ["O", 0.58, 0.6737, 0.6311], ["O", 0.496, 0.1864, 0.7514], ["Sr", 0.8397, 0.2127, 0.6448], ["B", 0.4906, 0.17, 0.4441], ["B", 0.2358, 0.719, 0.6316], ["O", 0.2484, 0.1219, 0.9311], ["Sr", 0.173, 0.5236, 0.426], ["B", 0.3959, 0.3401, 0.4971], ["B", 0.8341, 0.477, 0.7141], ["B", 0.9058, 0.9572, 0.6139], ["O", 0.3625, 0.9089, 0.6738], ["O", 0.5224, 0.8146, 0.8887], ["O", 0.6285, 0.9577, 0.4033], ["Sr", 0.4559, 0.4848, 0.9429], ["B", 0.8916, 0.3589, 0.4097], ["O", 0.9536, 0.5687, 0.0312], ["O", 0.4262, 0.2692, 0.4123], ["B", 0.056, 0.9327, 0.7538], ["O", 0.3026, 0.3937, 0.5098], ["O", 0.6802, 0.3033, 0.2745], ["O", 0.0259, 0.9356, 0.1926], ["Sr", 0.2628, 0.7077, 0.1777], ["O", 0.3869, 0.8135, 0.4623], ["B", 0.6519, 0.3695, 0.7313], ["Sr", 0.2778, 0.4792, 0.701], ["O", 0.7383, 0.4302, 0.7621], ["O", 0.922, 0.0655, 0.2988], ["Sr", 0.5897, 0.0316, 0.8583], ["Sr", 0.0436, 0.0932, 0.4501], ["O", 0.5831, 0.1978, 0.5103], ["O", 0.8716, 0.5645, 0.7607], ["B", 0.5493, 0.0015, 0.3465], ["Sr", 0.7491, 0.1237, 0.3763], ["Sr", 0.0029, 0.6873, 0.6714], ["O", 0.3332, 0.6482, 0.9911], ["O", 0.8664, 0.0381, 0.55], ["O", 0.173, 0.292, 0.7475], ["O", 0.4198, 0.0931, 0.5096], ["O", 0.2037, 0.8276, 0.6028]]}, "run_times": ["r²SCAN and HSE06 on the channel's crystal in our DFT code (8 atoms): 8 s on 16 vCPUs (Intel Xeon).", "melt, quench and vibrations of the glass with PET-MAD, 6 runs (122 atoms): 3,415 to 3,608 s each on 4 vCPUs (AMD EPYC).", "r²SCAN relaxation of the glass in our DFT code, 6 runs (122 atoms): 306 to 1,105 s each on 16 vCPUs (AMD EPYC, Intel Xeon).", "levels of the glass in our DFT code, once with HSE06 and twice with dielectric-dependent PBE0, 6 runs (122 atoms): 267 to 363 s each on 16 vCPUs (AMD EPYC).", "melt and quench of the insulator on the channel with PET-MAD, 10 runs (295 atoms): 872 to 2,196 s each on 16 vCPUs (AMD EPYC, Intel Xeon).", "r²SCAN relaxation of the stack in our DFT code, 10 runs (391 atoms): 268 to 475 s each on 16 vCPUs (AMD EPYC, Intel Xeon)."]}